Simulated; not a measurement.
{"formula": "LaH3", "space_group": "Fm-3m", "property": "orbital make-up of the electronic states", "method": {"name": "r²SCAN, with Löwdin's projections of the states", "program": "our DFT code", "known_error": "In our tests on 61 crystals, our DFT code and VASP agreed within 0.05 eV on a centre and 1 point on a share nine times in ten, but another choice of orbitals often changes a share by 10 to 60% of itself, and typically moves a centre by 0.1 eV, or by 0.3 for an early metal's d and 0.7 for a metal's p."}, "notes": ["Our DFT code projects the states on free atoms' orbitals, made orthogonal by Löwdin's method, and our own script averages over energy, so counts and shares are approximate.", "A shell's centre is the mean energy of the middle 80% of its filled states, over all its element's atoms, and its marks are the means around their 10% and 90% points. Its count includes its share of the bonds, so a formally empty shell has one too.", "Energies are from the valence-band top, and states are counted down to −12 eV, or −17 for La 5d. A shell may have gaps between its marks, so its centre is a mean and needn't be a level. Weight in a distant band can pull a mark far out, and the centre too.", "The shares of the highest filled and the lowest empty state are means over any states that are degenerate with them. Those within 0.3 eV can differ, since a flatter band nearby can outweigh that state.", "The rest of the states lies in shells that aren't named, such as most elements' outer s, or in no orbital, as between the atoms. Most metals' empty p shells aren't projected on, so their neighbours' counts and shares take in part of that weight.", "The d shell of La is wide enough to take in part of the neighbours' states, so its weight in the filled states can be too high.", "The f shell of La is empty in the free atom, so its count is mixed in from other states, and its weight in the filled states depends much on the projection.", "r²SCAN puts the empty f levels of La too low, so their share of the lowest empty states can be too high."], "caution": "The crystal's structure or ground state is in some doubt; see the notes after the results.", "structure": {"cell": {"a": 5.572}, "sites": [["La", "4a", 0, 0, 0], ["H", "4b", 0.5, 0.5, 0.5], ["H", "8c", 0.25, 0.25, 0.25]], "relaxed_in": "r²SCAN", "starting_structure": "a calculated one from the Materials Project"}, "values": {"filled_shells": {"La 5d": {"electrons_per_atom": 1.8, "centre_eV": -5.08, "lower_mark_eV": -6.1, "upper_mark_eV": -3.5}, "La 4f": {"electrons_per_atom": 0.2, "centre_eV": -3.69, "lower_mark_eV": -5.1, "upper_mark_eV": -2.0}, "H 1s": {"electrons_per_atom": 1.1, "centre_eV": -4.87, "lower_mark_eV": -6.4, "upper_mark_eV": -3.0}}, "shares_within_0.3_eV_of_the_valence_band_top_percent": {"H 1s": 89, "La 4f": 8, "La 5d": 2, "the rest": 1}, "shares_within_0.3_eV_of_the_conduction_band_bottom_percent": {"La 5d": 92, "La 4f": 7, "the rest": 1}, "shares_of_the_highest_filled_state_percent": {"H 1s": 99, "the rest": 1}, "shares_of_the_lowest_empty_state_percent": {"La 5d": 99, "the rest": 1}}, "ground_state": {"method": "r²SCAN", "program": "our DFT code", "energy_above_hull_meV_per_atom": 0, "magnetic_order": "none"}, "notes_on_the_results": {"notes": ["The remaining notes are on the crystal's structure and ground state.", "In r²SCAN, a gap as narrow as this crystal's is often half the real one, or less."]}, "run_times": {"this_property": ["Our DFT code, r²SCAN single point with density of states (4 atoms, 9×9×9 k-mesh, 17×17×17 k-mesh for the density of states): 3 s on 4 vCPUs (AMD EPYC)."]}}